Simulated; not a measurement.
{"series": "Exchange of hydroxide, oxide or water for C₆H₅NO₂, to give M(VI) with 1 × picolinate, at a net charge of −1", "what_changes": "the element M", "about": "These values are gathered from the members' own records, and the series may have further members that aren't given here. A pair of members is compared in the methods that have both. The methods disagree on it if two put it in opposite orders, each by more than any stated margin, and it's otherwise too close to tell if one is within that margin. Signs are counted likewise. A percentage is null where the mean size is within the margin. Agreement between methods doesn't show that they're right.", "quantities": [{"quantity": "log₁₀ K of exchange, with 12 outer waters", "methods_and_checks": ["Single points in def2-TZVPD and SMD water, with any CCSD(T) in a local approximation (DLPNO) and near its basis limit, on B3LYP-D4's structures and vibrations of the lowest forms that a learned potential proposed, at 25 °C. Any CCSD(T) has ωB97M-V's outer waters. All methods share their arrangements, which scatter by about 6 kJ/mol a solute, so small differences between members may be chance. We found too few measured constants of this sort to check it. As a rough guide, this is the check of our binding constants. Against 553 binding constants that were measured, or follow from measured constants, ωB97M-V's values with 12 outer waters were 2.5 powers of ten off on average (50% of their mean size), with a mean error of +1.8.", "The local approximation can err more for a metal's oxo ions than for other species. On seven such reactions it was within 0.04 eV of canonical CCSD(T) for four, and off by 1.0, 2.2 and 2.3 powers of ten for the rest, the last being for HMnO₄'s pKa with no outer waters, which it puts at −2.0 against the canonical −4.3 (about 50% off)."], "members": [{"member": "Mo", "note": "[MoO₃(OH)]⁻ + C₆H₅NO₂ ⇌ [MoO₃(C₆H₄NO₂)(H₂O)]⁻.", "ωB97M-V": 2.4, "PBE0-D3(BJ)": -1.2, "r²SCAN-D4": -0.3}, {"member": "W", "note": "[WO₃(OH)]⁻ + C₆H₅NO₂ ⇌ [WO₂(C₆H₄NO₂)(OH)₂]⁻.", "ωB97M-V": 4.1, "PBE0-D3(BJ)": 1.0, "r²SCAN-D4": 1.7, "CCSD(T)": 3.6}]}, {"quantity": "log₁₀ K of exchange, with no outer waters", "methods_and_checks": ["Single points in def2-TZVPD and SMD water, with any CCSD(T) in a local approximation (DLPNO) and near its basis limit, on B3LYP-D4's structures and vibrations of the lowest forms that a learned potential proposed, at 25 °C. Each species' form was chosen by ωB97M-V, allowing for outer waters, and so needn't be its lowest without them, or in another method. We found too few measured constants of this sort to check it. As a rough guide, this is the check of our binding constants. Against 553 binding constants that were measured, or follow from measured constants, ωB97M-V's values with no outer waters were 9.3 powers of ten off on average (185% of their mean size), with a mean error of +9.3.", "The local approximation can err more for a metal's oxo ions than for other species. On seven such reactions it was within 0.04 eV of canonical CCSD(T) for four, and off by 1.0, 2.2 and 2.3 powers of ten for the rest, the last being for HMnO₄'s pKa with no outer waters, which it puts at −2.0 against the canonical −4.3 (about 50% off)."], "members": [{"member": "Mo", "note": "[MoO₃(OH)]⁻ + C₆H₅NO₂ ⇌ [MoO₃(C₆H₄NO₂)(H₂O)]⁻.", "ωB97M-V": 1.2, "PBE0-D3(BJ)": -0.1, "r²SCAN-D4": 1.2, "LC-ωPBE-D3(BJ)": 0.7}, {"member": "W", "note": "[WO₃(OH)]⁻ + C₆H₅NO₂ ⇌ [WO₂(C₆H₄NO₂)(OH)₂]⁻.", "PBE0-D3(BJ)": 2.9, "r²SCAN-D4": 4.0, "LC-ωPBE-D3(BJ)": 4.8, "CCSD(T)": 4.0}]}, {"quantity": "the product's shortest bond from the centre to that ligand, in Å", "methods_and_checks": ["B3LYP-D4 in C-PCM water, with no outer waters. Each species' form was chosen by ωB97M-V, allowing for outer waters, and so needn't be its lowest without them, or in another method."], "members": [{"member": "Mo", "note": "In [MoO₃(C₆H₄NO₂)(H₂O)]⁻.", "B3LYP-D4": 2.164}, {"member": "W", "note": "In [WO₂(C₆H₄NO₂)(OH)₂]⁻.", "B3LYP-D4": 2.208}]}]}